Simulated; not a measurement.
{"formula": "La3CoInS7", "space_group": "P6_3", "property": "surface energy and band edges", "of": {"face": "(1 0 -1 0)", "termination": "S, with S at 0.45 Å and La at 0.99 Å beneath it as cut"}, "method": {"name": "r²SCAN on a slab", "program": "dft", "known_error": "Magnets with a gap are untested, and on ten faces of other crystals ionisation energies were on average 0.8 eV too low in r²SCAN and 0.4 eV off in HSE06, and up to 1.7 and 1.1 too low."}, "notes": ["Those differ slightly, which adds to the error of any difference between the runs, and can by itself fail a check.", "The slab was started in the crystal's magnetic order, and no other was tried at the face.", "The band edges are the crystal's own, and leave out the face's states in the gap.", "The moments are sizes, for each element's outermost atoms, however deep those lie. Each is within a sphere whose radius is about 0.4 of its atom's shortest bond, so a change in that bond at the face changes the value by that alone.", "The cut breaks 12.4 La–S (2.88 to 3.11 Å) bonds per nm², for the two new faces together.", "The slab's atoms weren't shaken in DFT, so any distortion that orders the orbitals at the face may have been missed. In our tests with a U on six faces whose ions have a choice of orbitals, shaking lowered two surface energies, by 12 and 23%.", "The slab is bare and stoichiometric. A learned potential (PET-OMat) chose its cut and starting positions, from which r²SCAN relaxed it, with its middle held. A reconstruction may have been missed.", "The remaining notes are on the crystal's structure and ground state.", "r²SCAN can choose the wrong magnetic order, or give one to a crystal that really has none."], "caution": "The crystal's structure or ground state is in some doubt; see the notes after the results.", "values": {"surface_energy_J_per_m2": 0.63, "ionisation_energy_eV": 5.65, "electron_affinity_eV": 4.69, "gap_at_face_eV": 0.8, "filled_surface_states_above_valence_top_eV": 0.17, "tensile_surface_stress_averaged_over_directions_N_per_m": 1.4, "outer_atoms_move_out_from_slab_middle_A": {"S": -0.38}, "moment_within_spheres_of_topmost_atoms_μB": {"Co": 2.45}, "their_moment_within_spheres_in_the_crystal_μB": {"Co": 2.47}}, "structure": {"cell": {"a": 10.155, "c": 6.353}, "sites": [["La", "6c", 0.1515, 0.3736, 0], ["Co", "2a", 0, 0, 0.1869], ["In", "2b", "1/3", "2/3", 0.5713], ["S", "2b", "1/3", "2/3", 0.193], ["S", "6c", 0.0822, 0.5669, 0.7372], ["S", "6c", 0.0942, 0.2243, 0.4191]], "relaxed_in": "r²SCAN", "starting_structure": "a measured one from the Crystallography Open Database", "slab": {"atoms": 96, "thickness_A": 35.1, "surface_cell": {"a": 6.35, "b": 10.17, "gamma": 90.0}}}, "ground_state": {"method": "r²SCAN", "program": "dft", "energy_above_hull_meV_per_atom": 29, "magnetic_order": "antiferromagnetic"}, "notes_on_the_results": {"notes": ["A calculation of the band edges in HSE06 failed, since the slab's spins changed in one of its runs.", "Another cut of this face gives 0.61 J/m².", "The remaining notes are on the crystal's structure and ground state.", "In its magnetic order, a distortion shifts atoms by up to 0.02 Å, which is averaged out in the structure that is given.", "Without a U, the gap in r²SCAN of a compound with moments on an open d shell can be several times too narrow."]}, "run_times": {"this_property": ["The learned potential PET-OMat, first guess at the structure, which DFT may not use (48 atoms): 14 s on 4 vCPUs (AMD EPYC).", "The learned potential PET-OMat, screening and relaxations of candidate slabs, 6 runs: from 11 s (at most 96 atoms) to 8.2 min (at most 200 atoms, 5 faces) on 16 vCPUs, summing to 23 min.", "r²SCAN relaxation in a fixed cell, 3 runs (12 k-points, spin-polarised, cell with vacuum): from 3.6 min (48 atoms, 6 steps) to 14 min (96 atoms, 5 steps) on 16 vCPUs (AMD EPYC), summing to 22 min.", "r²SCAN relaxation in a fixed cell (96 atoms, 6 k-points, spin-polarised, cell with vacuum, 11 steps): 12 min on 32 vCPUs (AMD EPYC).", "r²SCAN single point, 8 runs (spin-polarised): from 77 s (48 atoms, 30 k-points) to 12 min (96 atoms, 15 k-points, cell with vacuum) on 16 vCPUs (AMD EPYC), summing to 35 min.", "r²SCAN single point, 9 runs (spin-polarised): from 6.3 min (48 atoms, 264 k-points) to 67 min (144 atoms, 24 k-points, cell with vacuum) on 32 vCPUs, summing to 3.1 h.", "r²SCAN relaxation in a fixed cell, with its SCF unconverged (96 atoms, 12 k-points, spin-polarised, cell with vacuum): 3.9 h on 16 vCPUs (AMD EPYC).", "r²SCAN relaxation in a fixed cell (96 atoms, 12 k-points, spin-polarised, cell with vacuum, 5 steps): 2.7 h on 32 vCPUs (AMD EPYC).", "r²SCAN single point (96 atoms, 15 k-points, spin-polarised, cell with vacuum): 4.5 h on 16 vCPUs (AMD EPYC).", "r²SCAN single point with band energies (96 atoms, 15 k-points, bands at 17 k-points, spin-polarised, cell with vacuum): 18 min on 16 vCPUs (AMD EPYC).", "HSE06 single point with band energies (48 atoms, 4 k-points, bands at 2 k-points, spin-polarised): 2.0 min on 32 vCPUs (AMD EPYC).", "r²SCAN single point with band energies, 3 runs (spin-polarised): from 39 s (48 atoms, 6 k-points, bands at 1 k-point) to 19 min (96 atoms, 15 k-points, bands at 14 k-points, cell with vacuum) on 16 vCPUs (AMD EPYC), summing to 21 min.", "r²SCAN single point, 2 runs (48 atoms, spin-polarised): 1.7 min (6 k-points, cell with vacuum) and 2.1 min (36 k-points) on 16 vCPUs (AMD EPYC).", "r²SCAN single point, 2 runs (240 atoms, 4 k-points, spin-polarised, cell with vacuum): 8.9 to 48 min each on 32 vCPUs.", "HSE06 single point (48 atoms, 6 k-points, spin-polarised, cell with vacuum): 10 min on 16 vCPUs (AMD EPYC).", "HSE06 single point, with its SCF unconverged (48 atoms, 6 k-points, spin-polarised, cell with vacuum): 16 min on 16 vCPUs (AMD EPYC).", "HSE06 single point, unfinished (48 atoms, 6 k-points, spin-polarised, cell with vacuum): 20 h on 16 vCPUs (AMD EPYC).", "r²SCAN single point, out of memory (240 atoms, 16 k-points, spin-polarised, cell with vacuum): 20 s on 16 vCPUs (AMD EPYC).", "Together these used 719 vCPU-hours.", "These runs were for 8 cuts of its faces together."]}}